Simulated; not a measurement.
{"material": "amorphous C₃₅B₃₀N₂₄Si₁₁ at 2.765 g/cm³", "nominal_atomic_percent": {"B": 30.0, "C": 35.0, "N": 24.0, "Si": 11.0}, "how_its_cells_were_made": "Learned potentials (NEPs) cooled 6 melts of about 100 atoms (starting temperature 4200 to 5000 K) at 9.1 to 39 K/ps, at the stated density. Of several coolings of each, the amorphous one of lowest energy was annealed by the learned potential PET-MAD. The amorphous ones were 5 from NEP89. VASP, in r²SCAN+rVV10 without spin, then relaxed each glass's atoms at 0 K. Springs hindered gas molecules from forming while it was hot. The density is an input. So fast a quench leaves far more dangling bonds than a real film has, and the composition may really crystallise or unmix.", "remarks": ["Some of these results are doubtful; see the notes after them."], "cell": "Number 4 of 5. One cell's values scatter about the glass's.", "atoms_in_the_cell": {"B": 30, "C": 35, "N": 24, "Si": 11}, "structure": {"method": "A learned potential's quench, last relaxed in r²SCAN+rVV10 by our DFT code.", "cubic_cell_side_angstrom": 9.415, "positions_angstrom": {"B": [[1.06, 9.04, 1.74], [4.5, 0.08, 3.08], [4.05, 7.1, 3.82], [6.49, 3.47, 1.1], [1.31, 3.17, 3.7], [6.49, 3.77, 8.81], [7.15, 1.62, 1.18], [4.68, 4.66, 0.4], [1.11, 5.57, 7.34], [6.16, 3.98, 4.92], [2.49, 8.76, 3.98], [3.44, 2.07, 8.66], [0.05, 5.83, 4.97], [9.16, 2.92, 7.88], [4.28, 8.19, 5.79], [2.01, 1.23, 3.57], [0.53, 4.75, 0.41], [2.5, 2.14, 5.86], [3.61, 3.57, 7.81], [6.06, 8.05, 7.53], [2.28, 6.5, 5.55], [7.87, 3.11, 0.27], [8.17, 6.46, 3.45], [6.75, 1.9, 3.69], [0.64, 6.53, 2.36], [8.04, 4.12, 3.41], [6.17, 6.88, 5.66], [3.8, 9.02, 8.71], [7.77, 2.69, 5.81], [6.0, 1.03, 8.48]], "C": [[4.57, 0.34, 6.47], [7.6, 1.19, 2.52], [9.35, 3.35, 9.41], [1.51, 5.15, 5.05], [6.12, 2.48, 7.92], [2.96, 3.68, 6.31], [3.51, 3.9, 4.9], [0.74, 4.98, 1.97], [4.79, 3.41, 4.42], [6.5, 6.26, 9.1], [4.01, 0.29, 0.65], [7.86, 9.19, 2.69], [5.62, 9.02, 4.02], [5.57, 5.94, 0.79], [7.38, 8.22, 1.79], [3.28, 1.02, 6.69], [6.64, 5.74, 1.81], [6.73, 5.37, 5.37], [6.91, 8.62, 0.49], [2.78, 0.69, 8.0], [5.42, 7.7, 4.38], [5.71, 1.1, 5.86], [6.39, 2.17, 6.56], [5.05, 2.56, 3.34], [0.1, 3.77, 2.84], [2.47, 4.47, 4.12], [1.37, 2.05, 4.85], [1.06, 7.6, 1.43], [5.14, 9.34, 7.82], [7.36, 6.85, 2.25], [1.75, 4.52, 6.34], [3.02, 7.63, 4.89], [6.66, 7.65, 8.93], [6.22, 0.74, 4.66], [8.0, 5.39, 4.44]], "N": [[4.93, 7.13, 6.73], [9.27, 6.22, 6.54], [2.08, 2.34, 2.53], [7.14, 7.78, 6.51], [3.66, 4.19, 1.39], [2.31, 6.45, 6.97], [6.81, 0.59, 0.19], [3.87, 1.63, 0.6], [6.98, 4.43, 2.11], [6.9, 5.23, 8.34], [0.97, 5.63, 8.81], [4.1, 4.78, 8.41], [4.41, 9.0, 1.69], [0.13, 6.97, 3.76], [0.82, 0.74, 0.85], [7.28, 3.14, 4.37], [8.51, 3.64, 6.81], [3.37, 7.47, 9.1], [3.32, 0.48, 3.77], [0.47, 8.34, 8.13], [1.24, 9.32, 3.25], [3.62, 6.55, 2.58], [0.12, 1.59, 7.54], [9.29, 9.07, 5.56]], "Si": [[9.32, 1.39, 5.81], [8.84, 7.93, 6.78], [1.36, 7.25, 9.17], [4.32, 7.26, 1.2], [9.18, 8.68, 3.92], [2.63, 5.13, 2.4], [0.5, 2.36, 1.52], [0.96, 0.53, 8.54], [3.74, 2.64, 2.01], [3.8, 6.36, 7.77], [7.82, 5.19, 6.83]]}}, "density": {"method": "It's an input.", "g_per_cm3": 2.77}, "pressure": {"method": "The static pressure at that density, in r²SCAN+rVV10 by our DFT code.", "known_error": "It was within 1.5 GPa of VASP's in 19 films. It depends on the quench, and isn't a prediction of a deposited film's stress.", "gpa": 3.7}, "thermal_conductivity": {"method": "Calculated by the harmonic theory of Allen and Feldman, in r²SCAN+rVV10 without spin, by our plane-wave PAW DFT code. That relaxed the cell's atoms again at its volume, to 0.003 eV/Å, and found its force constants by perturbation theory, at 500 eV and the k-point (¼, ¼, ¼). They were interpolated to 4×4×4 wavevectors. The long-ranged forces of the Born charges are left out in this cell, and the levels there are smeared by 0.05 eV. A mode's diffusivity sums its couplings to the others by the heat flux, and we gave that sum's delta function a Gaussian's standard deviation of 2.3 meV, which is four spacings of the lower half of the modes. The modes have Bose–Einstein statistics, and the structure is frozen at every temperature. Anharmonicity, the long free paths of sound waves, any electrons' heat and a film's interfaces are left out.", "known_error": "It failed its check, and can read far too low. For 17 films of silicon nitride, silicon and carbon at room temperature, it gave a median 0.7 of the measured value, and 0.4 to 1.0 for eight in ten. It told them apart no better than one constant does. Hydrogenated silicon came out at a third of the measured value, and a bulk diamond-like carbon at under a tenth. Three carbon films read 0.8 to 1.5 at room temperature, and 0.4 to 0.9 at 100 K.", "cautions": ["Some of these results are doubtful; see the notes after them."], "at_300_k_w_per_m_k": 1.63, "along_x_y_and_z_at_300_k_w_per_m_k": [1.17, 1.88, 1.85], "by_temperature_w_per_m_k": {"100 K": 0.475, "150 K": 0.842, "200 K": 1.16, "250 K": 1.43, "300 K": 1.63, "400 K": 1.92, "500 K": 2.09, "600 K": 2.21}, "notes_on_the_results": {"cautions": ["In this cell, halving or doubling the Gaussian changes the value at 100 K by 22%.", "Its response to a field was very uneven, or off by over 10% by the program's estimate, so it was run again without the field."]}}, "notes_on_the_results": {"remarks": ["1 of the 6 melts ended with crystallites or stacked layers, and is left out."]}, "run_times": ["r²SCAN+rVV10 relaxation, perturbation theory with a field and Allen–Feldman sums in our DFT code (100 atoms): 489 s on 16 vCPUs (AMD EPYC).", "r²SCAN+rVV10 relaxation, perturbation theory and Allen–Feldman sums in our DFT code (100 atoms): 317 s on 16 vCPUs (AMD EPYC)."]}